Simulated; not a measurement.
{"formula": "Sr13Ni2", "space_group": "P-1", "property": "electric field gradients and quadrupole couplings", "method": {"name": "r²SCAN", "program": "our DFT code", "known_error": "In our tests on 74 crystals, none a known magnet or with a U, 83 quadrupole couplings lay typically 10% from the measured ones, but small ones can be far off, and in four salts with nearly degenerate d orbitals Fe's Mössbauer splittings were mostly 1.6 to 3 times too large."}, "notes": ["The gradients are for atoms at rest. Vzz is the tensor's principal value of largest size. A coupling is the size of eQVzz/h, for the isotope's tabulated quadrupole moment Q (Stone, IAEA, INDC(NDS)-0833, 2021). A site's number counts its element's sites in the structure's order.", "The gradient at Ni is less sure than the known error says. In our repeats of gradients over 0.3 × 10²¹ V/m² that passed our other checks, our DFT code's and VASP's sizes differed by over a quarter at 17 of 48 sites of Ni and 12 of 44 of Ir, against 4% of all others."], "caution": "Some of these results are doubtful; see the notes after them.", "values": {"sites": {"Sr1": {"Vzz_1e21_V_per_m2": -5.29, "asymmetry": 0.02, "isotope": "87Sr", "quadrupole_coupling_size_MHz": 39.0, "highest_NQR_line_MHz": 6.5}, "Sr2": {"Vzz_1e21_V_per_m2": -2.75, "asymmetry": 0.01, "isotope": "87Sr", "quadrupole_coupling_size_MHz": 20.3, "highest_NQR_line_MHz": 3.39}, "Sr3": {"Vzz_1e21_V_per_m2": -2.78, "asymmetry": 0.13, "isotope": "87Sr", "quadrupole_coupling_size_MHz": 20.5, "highest_NQR_line_MHz": 3.41}, "Sr4": {"Vzz_1e21_V_per_m2": 0.13, "asymmetry": 0.88, "isotope": "87Sr", "quadrupole_coupling_size_MHz": 0.937, "highest_NQR_line_MHz": 0.146}, "Sr5": {"Vzz_1e21_V_per_m2": -2.96, "asymmetry": 0.09, "isotope": "87Sr", "quadrupole_coupling_size_MHz": 21.8, "highest_NQR_line_MHz": 3.63}, "Sr6": {"Vzz_1e21_V_per_m2": -2.99, "asymmetry": 0.06, "isotope": "87Sr", "quadrupole_coupling_size_MHz": 22.0, "highest_NQR_line_MHz": 3.67}, "Sr7": {"Vzz_1e21_V_per_m2": -2.83, "asymmetry": 0.07, "isotope": "87Sr", "quadrupole_coupling_size_MHz": 20.9, "highest_NQR_line_MHz": 3.48}, "Ni": {"Vzz_1e21_V_per_m2": -0.41, "asymmetry": 0.32, "Vzz_axis": "towards a neighbouring Sr", "isotope": "61Ni", "quadrupole_coupling_size_MHz": 1.59, "highest_NQR_line_MHz": 0.809}}}, "structure": {"cell": {"a": 7.468, "b": 9.624, "c": 11.356, "alpha": 115.05, "beta": 90.41, "gamma": 97.3}, "sites": [["Sr", "1a", 0, 0, 0], ["Sr", "2i", 0.0824, 0.4516, 0.3049], ["Sr", "2i", 0.1407, 0.9191, 0.6194], ["Sr", "2i", 0.2324, 0.3869, 0.9205], ["Sr", "2i", 0.3046, 0.8544, 0.2317], ["Sr", "2i", 0.3781, 0.3012, 0.5299], ["Sr", "2i", 0.4737, 0.7713, 0.8421], ["Ni", "2i", 0.1918, 0.1523, 0.2673]], "relaxed_in": "r²SCAN", "starting_structure": "a guess, made by putting other elements into another crystal's structure, and relaxing or resizing it with learned potentials"}, "ground_state": {"method": "r²SCAN", "program": "our DFT code", "energy_above_hull_meV_per_atom": 16, "magnetic_order": "ferromagnetic", "kind_of_order_is_decided_in_this_method": false}, "notes_on_the_results": {"notes": ["The run for the nuclei lost most of the crystal's weak moments, so its values aren't those of the magnetic state.", "At Ni, a coarser mesh of k-points changes the gradient by 7%.", "At Sr1, Sr2, Sr3, Sr4, Sr5, Sr6 and Sr7, a coarser mesh of k-points may change the gradient by up to a quarter, or by 0.04 × 10²¹ V/m² where it is small.", "Where the asymmetry is near 1, Vzz's sign and axis say little.", "The remaining notes are on the crystal's structure and ground state.", "The magnetic order is undecided, since a rougher run with opposed spins, which are slight within the atomic spheres, ended near or below parallel spins and wasn't followed up. DFT often gives a metal weak moments that the real one lacks, so this one's may not be real."]}, "run_times": {"this_property": ["Our DFT code, r²SCAN single point with electric field gradients, 2 runs (15 atoms, spin-polarised): 9.4 min (140 k-points) and 16 min (294 k-points) on 16 vCPUs (AMD EPYC).", "Our DFT code, r²SCAN single point, 2 runs (15 atoms, 140 k-points, spin-polarised): 8.8 to 11 min each on 16 vCPUs (AMD EPYC).", "Together these used 12 vCPU-hours."]}}